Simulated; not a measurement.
{"formula": "NaCoPaO4", "space_group": "Imma", "property": "effective masses", "method": {"name": "r²SCAN+U without spin–orbit coupling or phonons, as the bare bands' conductivity masses, averaged over each edge's carriers at 300 K", "program": "The DFT code and BoltzTraP2 26.3.1"}, "notes": ["A carrier's mass is the harmonic mean over directions.", "The distance to the next band is the least at one k-point, among the states within 0.1 eV of the edge.", "The moments are held in their order, which a real crystal may have lost at 300 K. Another order, even of nearly the same energy, can halve or double a heavy mass.", "Values are capped at 50 mₑ. A heavier mass is only rough, and the interpolation's noise can make it far too light.", "These masses can depend strongly on the U, and with the same U two codes differed by a quarter in one of our tests. Real carriers in such a crystal may hop as small polarons, which are left out.", "In reality an actinide's 5f bands are much changed by spin–orbit coupling and by correlation, which are left out, so the figures for any edge that is made of them are only a rough guide.", "The remaining notes are on the crystal's structure and ground state.", "Few compounds of Pa have been made, so a missing competing phase is likelier than usual.", "In our tests on oxides, the gap in r²SCAN with a U missed measured ones by 0.5 eV on average, and was about as often too wide as too narrow.", "With spin–orbit coupling a gap in r²SCAN+U is usually too narrow, so it needn't be nearer the real one than the gap without.", "r²SCAN+U can choose the wrong magnetic order, or give one to a crystal that really has none."], "caution": "Some of these results are doubtful; see the notes after them.", "structure": {"cell": {"a": 6.317, "b": 7.135, "c": 8.78}, "sites": [["Na", "4e", 0, 0.25, 0.6424], ["Co", "4c", 0.25, 0.25, 0.25], ["Pa", "4a", 0, 0, 0], ["O", "8h", 0, 0.0465, 0.2373], ["O", "8i", 0.2108, 0.25, 0.999]], "relaxed_in": "r²SCAN+U (U = 2.3 eV on Co)", "starting_structure": "a calculated one from the Alexandria database"}, "values": {"electron_mass_mₑ": 11, "electron_masses_by_direction_mₑ": {"along b": 4.1, "along a": 31, "along c": "over 50"}, "electron_density_of_states_mass_mₑ": 15, "effective_density_of_conduction_states_at_300_K_per_cm3": 1.4e+21, "distance_to_the_next_conduction_band_of_its_spin_eV": 0.0, "hole_mass_mₑ": 5.5, "hole_masses_by_direction_mₑ": {"along b": 3.4, "along c": 5.6, "along a": 14}, "hole_density_of_states_mass_mₑ": 5.1, "effective_density_of_valence_states_at_300_K_per_cm3": 2.9e+20, "distance_to_the_next_valence_band_of_its_spin_eV": 0.0}, "ground_state": {"method": "r²SCAN+U", "program": "dft", "energy_above_hull_meV_per_atom": 95, "magnetic_order": "antiferromagnetic"}, "notes_on_the_results": {"notes": ["Electrons: 4.09 mₑ along b, 31.1 along a and 130 along c, with a harmonic mean of 10.5. Their density-of-states mass, with all bands and valleys, is 14.8 mₑ. At the edge's own wavevector, the next band of its spin lies 0.02 eV higher. Among the states within 0.1 eV of the edge, that vertical distance falls to zero.", "The magnetic cell is twice as large as the crystal's primitive cell. That folds the bands, so the next band can be the same one, brought from another wavevector."], "on_the_method": {"known_error": "We have no test on magnets or on bands as narrow as its electrons' and holes', whose masses depend strongly on the functional and the U, and whose real carriers often hop as small polarons."}}, "run_times": {"this_property": ["r²SCAN+U single point with band energies, 8 runs (28 atoms, 96 k-points, spin-polarised): from 31 s (bands at 7 k-points) to 2.8 min (bands at 160 k-points) on 16 vCPUs, summing to 14 min.", "BoltzTraP2, band interpolation and Boltzmann transport (28 atoms, 36 bands, 177 irreducible k-points): 11 s on 4 vCPUs (AMD EPYC).", "Together these used 3.8 vCPU-hours."]}}